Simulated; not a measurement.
{"formula": "Gd2Zr2O7", "space_group": "C2/m", "property": "lattice thermal conductivity", "of": {"temperature_K": 300}, "method": {"name": "the phonons' Boltzmann equation with three-phonon, four-phonon and isotope scattering but none by spins, and wave-like tunnelling between branches, on forces from r²SCAN", "program": "The DFT code, phono3py 4.13 and FourPhonon 1.3, with our own scripts for the force constants", "known_error": "In our test of r²SCAN near 300 K on 44 crystals that are bonded in three dimensions, it lay typically 13% above single crystals' measured values and 50% above polycrystals', and one in ten was off by a factor of 2. None of those was a metal or a magnet, or held hydrogen."}, "notes": ["The crystal is taken as perfectly ordered, and any mixing of its elements on one kind of site, as in a solid solution, would usually lower the conductivity, and greatly if their masses differ widely.", "The conductivity is a mean over directions, for the perfect lattice as it is at 0 K, whether or not that survives to this temperature.", "The force constants were fitted to the forces in 128 randomly displaced supercells, with Born charges found by perturbation theory with PBEsol, on the crystal as relaxed in that.", "The forces are those of the antiferromagnetic state that was calculated, at 0 K. Heat that the spins carry is left out, and so is their scattering of phonons. That scattering would lower the lattice's part, above all where the spins are disordered. In our test at 300 K, MnF₂, MnO and MnTe, and NiO and Fe₂O₃ with a U, came out at 0.7 to 1.4 times their measured conductivities, but Cr₂O₃ at 3.4 times.", "The strongest bonds set the cubic forces' share, which says little of a loosely held atom.", "The carriers' medians are weighted by the heat that each mode carries, and that of the free path needn't be the product of the other two. These medians follow whichever modes still carry the heat, so more scattering can raise them.", "Branches are counted from the lowest at each wavevector.", "The phonons' mesh has 770 wavevectors, and a listed mode's share of the heat is that of all its equivalent wavevectors together. The modes nearest Γ also stand for the longer waves that the mesh misses, so their shares, and those of the lowest frequencies, depend on the mesh.", "Tunnelling between branches is in the conductivity, and is left out of the shares of the heat and of the medians.", "An element's sites are numbered in the order in which the structure lists them.", "The heat capacity and the diffusivity too are the vibrations' alone.", "Wavevectors q are in the reciprocal axes of the conventional cell.", "The remaining notes are on the crystal's structure and ground state.", "The gap in r²SCAN is typically 20 to 30% too narrow, by our tests.", "r²SCAN can choose the wrong magnetic order, or give one to a crystal that really has none."], "caution": "The crystal's structure or ground state is in some doubt; see the notes after the results.", "values": {"conductivity_W_per_m_K": 4.9, "conductivity_by_axis_W_per_m_K": {"a": 5.5, "b": 4.5, "c": 4.7}, "isotopically_pure_conductivity_W_per_m_K": 4.9, "conductivity_in_100_nm_grains_W_per_m_K": 3.5, "conductivity_by_axis_within_one_100_nm_grain_W_per_m_K": {"a": 3.9, "b": 3.2, "c": 3.2}, "frequency_below_which_heat_is_carried_in_100_nm_grains_cm-1": {"50%": 57, "90%": 306}, "percent_of_heat_by_the_lowest_three_branches_in_100_nm_grains": 72, "lattice_thermal_diffusivity_mm2_per_s": 2.5, "isochoric_heat_capacity_MJ_per_m3_K": 1.97, "heat_carriers": {"median_free_path_nm": 34, "median_speed_km_per_s": 2.8, "median_lifetime_ps": 11, "percent_of_heat_capacity_that_carries_half_the_heat": 1.3}, "frequency_below_which_heat_is_carried_cm-1": {"50%": 47, "90%": 171}, "percent_of_heat_by_frequency_cm-1": {"0 to 50": 53, "50 to 100": 30, "100 to 150": 6, "150 to 200": 1, "200 to 250": 2, "250 to 300": 1, "300 to 350": 2, "350 to 400": 1, "over 400": 5}, "percent_of_heat_by_branch": {"1": 37, "2": 29, "3": 14, "4": 4, "5": 1, "6": 2, "7 to 33": 14}, "modes_that_carry_the_most_heat": [{"branch": 2, "at": "q = (0, 1/5, 1/11)", "equivalent_wavevectors": 4, "frequency_cm-1": 23, "speed_km_per_s": 3.9, "lifetime_ps": 44, "percent_of_heat": 2.8}, {"branch": 2, "at": "q = (0, 1/5, 0)", "equivalent_wavevectors": 2, "frequency_cm-1": 20, "speed_km_per_s": 2.9, "lifetime_ps": 100, "percent_of_heat": 2.2}, {"branch": 1, "at": "q = (0, 1/5, 1/11)", "equivalent_wavevectors": 4, "frequency_cm-1": 18, "speed_km_per_s": 3.2, "lifetime_ps": 52, "percent_of_heat": 2.2}, {"branch": 2, "at": "q = (0, 0, 1/11)", "equivalent_wavevectors": 2, "frequency_cm-1": 15, "speed_km_per_s": 3.3, "lifetime_ps": 93, "percent_of_heat": 1.8}, {"branch": 1, "at": "q = (1/7, 0, 0)", "equivalent_wavevectors": 2, "frequency_cm-1": 18, "speed_km_per_s": 3.0, "lifetime_ps": 67, "percent_of_heat": 1.5}, {"branch": 2, "at": "q = (1/7, 0, 0)", "equivalent_wavevectors": 2, "frequency_cm-1": 20, "speed_km_per_s": 3.2, "lifetime_ps": 57, "percent_of_heat": 1.5}, {"branch": 3, "at": "q = (0, 0, 1/11)", "equivalent_wavevectors": 2, "frequency_cm-1": 29, "speed_km_per_s": 5.2, "lifetime_ps": 27, "percent_of_heat": 1.4}, {"branch": 1, "at": "q = (0, 0, 1/11)", "equivalent_wavevectors": 2, "frequency_cm-1": 9, "speed_km_per_s": 2.9, "lifetime_ps": 85, "percent_of_heat": 1.3}], "heat_capacity_weighted_anharmonic_linewidth_percent_of_frequency": 3.3, "cubic_forces_at_classical_thermal_displacements_percent_of_harmonic": 15, "four_phonon_percent_of_heat_carrying_phonons_scattering": 13, "tunnelling_percent_of_conductivity": 7}, "measured": ["Measured on Gd2Zr2O7 (phase not stated): thermal conductivity 1.6 W/(m K).", "Measured on Gd2Zr2O7 (alloy, Fm-3m): thermal conductivity 1.87 W/(m K) (98.25% dense, 295 K, laser flash)."], "structure": {"cell": {"a": 7.002, "b": 9.578, "c": 5.59, "beta": 99.97}, "sites": [["Gd", "4g", 0, 0.3083, 0], ["Zr", "4i", 0.256, 0, 0.4012], ["O", "2c", 0, 0, 0.5], ["O", "4i", 0.4423, 0, 0.7279], ["O", "8j", 0.2327, 0.1719, 0.2023]], "relaxed_in": "r²SCAN", "starting_structure": "a calculated one from the Alexandria database"}, "ground_state": {"method": "r²SCAN", "program": "dft", "energy_above_hull_meV_per_atom": 117, "magnetic_order": "antiferromagnetic"}, "notes_on_the_results": {"notes": ["The conductivity would be 16% higher without four-phonon scattering, and 2% lower in the relaxation-time approximation.", "Our own correction for the longest sound waves, which phono3py's mesh samples poorly, gives 11% of the conductivity.", "The grains' walls are taken to scatter every phonon. The conductivity in grains includes 0.35 W/(m K) of tunnelling, which was calculated again with the walls' scattering added to the modes' widths. The values by axis within one grain include tunnelling.", "Tunnelling isn't calculated again for the mean values without four-phonon scattering and with one isotope of each element, but is held at 0.35 W/(m K).", "By the fitted force constants, the lowest optical mode at Γ is 72 cm⁻¹, with 55% of its kinetic energy on O (54% on O3) and 40% on Zr; and the lowest mode of the waves that double the cell, at q = (1/2, 1/2, 0), is 31 cm⁻¹, with 56% of its kinetic energy on Gd, 30% on Zr and 14% on O. Under 40 cm⁻¹ the fit can be off by tens of cm⁻¹, and can hide a weak instability. A mode can be low because its atoms are heavy, so these shares needn't show which atom is held most loosely.", "A separate calculation of its harmonic spectrum, by frozen waves, found no imaginary mode at its own wavevectors.", "The remaining notes are on the crystal's structure and ground state.", "Another structure of this formula, one from the Materials Project in space group Fd-3m, lies 99 meV per atom below the crystal."]}, "run_times": {"this_property": ["Drawing of randomly displaced supercells: 2 s on 4 vCPUs (AMD EPYC).", "r²SCAN single point, 106 runs (spin-polarised): from 9 s (33 atoms, 2×2×2 k-mesh) to 37 s (55 atoms, 2×2×2 k-mesh) on 16 vCPUs (AMD EPYC), summing to 32 min.", "r²SCAN single point, 26 runs (spin-polarised): from 25 s (33 atoms, 4 k-points) to 41 s (55 atoms, 2 k-points) on 4 vCPUs (AMD EPYC), summing to 13 min.", "PBEsol single point, 2 runs (11 atoms, spin-polarised): 11 s (48 k-points) and 51 s (240 k-points) on 4 vCPUs (AMD EPYC).", "PBEsol relaxation (11 atoms, 48 k-points, spin-polarised, 9 steps): 32 s on 4 vCPUs (AMD EPYC).", "PBEsol single point with band energies, 2 runs (11 atoms, 240 k-points, spin-polarised): 17 s (bands at 10 k-points) and 24 s (bands at 104 k-points) on 16 vCPUs (AMD EPYC).", "PBEsol DFPT permittivity and Born charges with their ground state (11 atoms, 48 k-points, further k-points of its own for the field's response, spin-polarised): 24 s on 16 vCPUs (AMD EPYC).", "phono3py and FourPhonon, phonon Boltzmann transport with three-phonon scattering and randomly sampled four-phonon processes, after a fit of force constants to given forces (11 atoms, 770 three-phonon q-points): 6.8 min on 16 vCPUs (AMD EPYC).", "Together these used 12 vCPU-hours."]}}